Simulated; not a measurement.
{"formula": "Sr6AsN2Cl3", "space_group": "C2/m", "property": "electric field gradients and quadrupole couplings", "method": {"name": "r²SCAN+rVV10", "program": "dft", "known_error": "In our tests on 74 crystals, 83 quadrupole couplings of various elements lay typically 10% from the measured ones, and within 25% four times in five, though small ones can be far off."}, "notes": ["The gradients are for atoms at rest. Vzz is the tensor's principal value of largest size. A coupling is the size of eQVzz/h, for the isotope's tabulated quadrupole moment Q (Stone, IAEA, INDC(NDS)-0833, 2021). A site's number counts its element's sites in the structure's order.", "The remaining notes are on the crystal's structure and ground state.", "The gap in r²SCAN+rVV10 is typically 20 to 30% too narrow, by our tests."], "values": {"sites": {"Sr1": {"Vzz_1e21_V_per_m2": 3.53, "asymmetry": 0.42, "isotope": "87Sr", "quadrupole_coupling_size_MHz": 26.0, "highest_NQR_line_MHz": 4.27}, "Sr2": {"Vzz_1e21_V_per_m2": 4.07, "asymmetry": 0.36, "isotope": "87Sr", "quadrupole_coupling_size_MHz": 30.0, "highest_NQR_line_MHz": 4.95}, "As": {"Vzz_1e21_V_per_m2": 3.89, "asymmetry": 0.01, "isotope": "75As", "quadrupole_coupling_size_MHz": 29.3, "highest_NQR_line_MHz": 14.6}, "N": {"Vzz_1e21_V_per_m2": 1.16, "asymmetry": 0.01, "isotope": "14N", "quadrupole_coupling_size_MHz": 0.573, "highest_NQR_line_MHz": 0.432}, "Cl1": {"Vzz_1e21_V_per_m2": -2.04, "asymmetry": 0.49, "Vzz_axis": "at 68° to its shortest bond (to Sr)", "isotope": "35Cl", "quadrupole_coupling_size_MHz": 4.04, "highest_NQR_line_MHz": 2.1}, "Cl2": {"Vzz_1e21_V_per_m2": 0.88, "asymmetry": 0.78, "Vzz_axis": "at 50° to its shortest bond (to Sr)", "isotope": "35Cl", "quadrupole_coupling_size_MHz": 1.73, "highest_NQR_line_MHz": 0.949}}}, "structure": {"cell": {"a": 7.049, "b": 12.207, "c": 7.455, "beta": 108.6}, "sites": [["Sr", "4i", 0.3014, 0, 0.7994], ["Sr", "8j", 0.248, 0.3154, 0.8005], ["As", "2a", 0, 0, 0], ["N", "4g", 0, 0.3331, 0], ["Cl", "2d", 0, 0.5, 0.5], ["Cl", "4h", 0, 0.163, 0.5]], "relaxed_in": "r²SCAN+rVV10", "starting_structure": "a calculated one from the Alexandria database"}, "ground_state": {"method": "r²SCAN+rVV10", "program": "dft", "energy_above_hull_meV_per_atom": 49, "magnetic_order": "none"}, "notes_on_the_results": {"notes": ["By Löwdin's projections, Cl1's p orbital along the axis of Vzz holds 1.84 electrons, and the two across it 1.81 each on average; Cl2's p orbital along the axis of Vzz holds 1.81 electrons, and the two across it 1.82 each on average. These counts move charge from anions to cations, so they compare only between sites with like neighbours, and to about 0.03 electron. In our tests an imbalance of under 0.2 electron followed the gradient poorly."]}, "run_times": {"this_property": ["r²SCAN+rVV10 single point with electric field gradients (12 atoms, 135 k-points): 9 s on 16 vCPUs (Intel Xeon).", "r²SCAN+rVV10 single point (12 atoms, 135 k-points): 7 s on 16 vCPUs (AMD EPYC).", "Together these used 4.3 vCPU-minutes."]}}